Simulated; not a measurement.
{"material": "VPt₃ on 3C-SiC(110)", "family": "contacts to silicon carbide", "design": {"semiconductor": "3C-SiC", "face": "(110)", "contact": "VPt3"}, "name": "VPt₃ on 3C-SiC(110)", "semiconductor": "3C-SiC", "semiconductor_face": "(110)", "contact": "VPt3", "contact_structure": "relaxed from COD 2311011", "contact_space_group": "I4/mmm", "spin": "none, so any magnetic order is left out", "terminating_element": null, "segregated_element": null, "method": "Periodic cells of alternating semiconductor and contact, each with two interfaces and its own orientation of the contact, which takes the strain. The learned potential PET-MAD chose each cell's endings and arrangement. Our DFT code then relaxed all but the semiconductor's middle in r²SCAN (PAW, 480 eV). A barrier joins r²SCAN's Fermi level to the bulk's HSE06 band edges through the electrostatic potential in that middle, with spin–orbit coupling in the valence edge. It and the interface energy are means of the cell's two interfaces. The interface energy is against the bulk semiconductor and the strained contact, whose strain energy is the learned potential's, at the chemical potentials given, which are in the middle of any range that is left free, and against the pure element for any added atoms. That with no reservoir has each cell at the potentials that favour it least, of those that the two crystals allow. A relaxation has settled once its forces are under 0.12 eV/Å and the next step promises under 0.03 eV, or once they are under 0.35 eV/Å and two steps have gained under 0.03 eV.", "check_against_measurements": {"summary": "This method failed its comparison with measurements on such contacts. Against 8 published barriers of cleanly laid or reacted contacts on bare 6H-SiC, it was 0.39 eV off (root mean square), and 0.18 eV too high on average. Seven more, on oxygen-covered 3C-SiC, were 0.71 eV too low. Over all 15, the difference between two contacts was 0.51 eV off, which is worse than the 0.41 eV of predicting none, and had the right sign in only 12 of 23 pairs that differ by 0.2 eV or more. Most compounds, and interface energies, are unchecked. The calculated gaps are 0.11 to 0.14 eV under the measured ones in Hara's thesis (Kyoto University). So these values are this method's, and aren't known to be a real contact's.", "properties": {}}, "notes": ["every interface is clean and at 0 K; the search lets the outer 3 to 4 Å of each crystal mix, which for a reactive metal can take up most or all of the contact, as that may be only 11 Å thick", "the search is short and can miss the lowest arrangement, and the barriers have no image lowering or band bending", "the k-mesh is shifted to leave out the zone's centre, so states at a band's very edge aren't sampled; a negative barrier means that the Fermi level lies in the band, and its size is rough", "VASP supplied the band edges' small steps from the k-mesh to the true extrema, and the spin–orbit shift"], "electron_barrier_eV": 0.66, "hole_barrier_eV": 1.57, "hse06_band_gap_eV": 2.22, "interface_energy_J_per_m2": 0.9, "interface_energy_with_no_reservoir_J_per_m2": 1.55, "values_are": "means over the cells", "cells_without_a_result": 0, "barrier_standard_error_eV": 0.19, "barrier_standard_error_is": "from the 0.27 eV by which such a contact's cells usually scatter", "chemical_potentials_against_the_elements_eV": {"Si": -0.36, "C": -0.36, "V": -0.98, "Pt": -0.33}, "cells": [{"contact_face": "(110)", "contact_strains_percent": [-2.5, -3.7], "area_angstrom2": 40.2, "formula": "C41Pt28Si47V8", "electron_barrier_eV": 0.56, "hole_barrier_eV": 1.66, "interface_energy_J_per_m2": 0.79, "rough_electron_barriers_at_the_semiconductors_upper_and_lower_faces_from_the_field_in_its_middle_eV": [0.51, 0.62], "k_mesh": [6, 4, 1], "largest_force_eV_per_angstrom": 0.073, "relaxation_settled": true, "thickest_mixed_layer_angstrom": 1.2, "contact_atoms": 36, "contact_atoms_over_3.6_angstrom_from_the_semiconductors": 19, "structure_from_the_learned_potential": {"lattice_angstrom": [[3.079, 4.354, 0.0], [-6.157, 4.354, 0.0], [-0.889, 2.363, 36.949]], "species": ["Pt", "Pt", "Pt", "Pt", "V", "V", "Pt", "Pt", "Pt", "Si", "Pt", "Pt", "Pt", "Si", "Si", "C", "Si", "Si", "Si", "C", "Si", "C", "C", "Si", "C", "C", "C", "Si", "Si", "C", "Si", "C", "Si", "C", "Si", "Si", "C", "Si", "C", "Si", "C", "Si", "C", "Si", "C", "Si", "C", "Si", "C", "Si", "C", "Si", "C", "Si", "C", "Si", "C", "Si", "C", "Si", "C", "Si", "C", "Si", "C", "Si", "C", "Si", "C", "Si", "C", "Si", "C", "Si", "C", "Si", "C", "Si", "C", "Si", "C", "Si", "C", "Si", "Si", "C", "Si", "C", "C", "C", "C", "Si", "C", "Si", "Si", "Si", "C", "Si", "Si", "Pt", "Pt", "Si", "Pt", "Pt", "Pt", "Pt", "V", "V", "Pt", "Pt", "Pt", "Pt", "V", "V", "Pt", "Pt", "Pt", "Pt", "Pt", "Pt", "V", "V", "Pt", "Pt"], "cartesian_positions_angstrom": [[-4.836, 5.738, -16.296], [-3.278, 7.904, -16.329], [-0.219, 5.736, -16.196], [-1.743, 3.575, -16.13], [-3.962, 3.586, -14.977], [0.534, 3.519, -14.951], [-1.052, 1.296, -14.724], [-2.498, 5.912, -14.668], [-4.881, 5.567, -13.586], [-3.284, 7.984, -13.433], [-0.202, 5.878, -13.286], [-2.861, 4.135, -12.377], [-0.031, 3.345, -12.265], [-1.766, 6.176, -11.628], [-1.777, 2.081, -11.616], [-3.049, 7.53, -11.543], [-4.495, 6.357, -11.472], [-0.013, 4.324, -10.057], [-3.083, 8.675, -10.051], [1.519, 5.426, -10.048], [-3.045, 4.392, -10.001], [-4.639, 5.394, -9.922], [-1.5, 5.467, -9.923], [-1.537, 2.167, -8.493], [-0.003, 3.252, -8.492], [-3.062, 3.264, -8.487], [-3.092, 7.618, -8.479], [-1.531, 6.558, -8.442], [1.532, 2.172, -8.436], [-1.542, 1.086, -6.946], [-0.004, 4.352, -6.94], [-1.535, 5.452, -6.922], [-0.004, -0.002, -6.93], [-4.619, 5.435, -6.915], [-3.07, 4.361, -6.929], [-1.538, 6.533, -5.381], [-3.076, 3.267, -5.396], [-4.618, 6.53, -5.381], [-3.08, 7.619, -5.391], [-1.54, 2.175, -5.394], [-0.0, 3.264, -5.397], [-3.079, 4.354, -3.848], [-1.539, 5.442, -3.848], [-6.157, 4.354, -3.848], [-4.618, 5.442, -3.848], [0.0, 4.354, -3.848], [-1.539, 1.088, -3.848], [-1.539, 6.531, -2.309], [-3.079, 3.265, -2.309], [-4.618, 6.531, -2.309], [-3.079, 7.619, -2.309], [-1.539, 2.177, -2.309], [0.0, 3.265, -2.309], [-3.079, 4.354, -0.77], [-1.539, 5.442, -0.77], [-6.157, 4.354, -0.77], [-4.618, 5.442, -0.77], [0.0, 4.354, -0.77], [-1.539, 1.088, -0.77], [-1.539, 6.531, 0.77], [-3.079, 3.265, 0.77], [-4.618, 6.531, 0.77], [-3.079, 7.619, 0.77], [-1.539, 2.177, 0.77], [0.0, 3.265, 0.77], [-3.079, 4.354, 2.309], [-1.539, 5.442, 2.309], [-6.157, 4.354, 2.309], [-4.618, 5.442, 2.309], [0.0, 4.354, 2.309], [-1.539, 1.088, 2.309], [-1.539, 6.531, 3.848], [-3.079, 3.265, 3.848], [-4.618, 6.531, 3.848], [-3.079, 7.619, 3.848], [-1.539, 2.177, 3.848], [0.0, 3.265, 3.848], [-3.079, 4.351, 5.394], [-1.54, 5.44, 5.383], [-6.156, 4.355, 5.394], [-4.615, 5.44, 5.394], [0.0, 4.35, 5.379], [-1.542, 1.086, 5.39], [-1.54, 6.53, 6.909], [-1.543, 2.177, 6.921], [0.001, 3.252, 6.913], [1.545, 2.178, 6.929], [-3.085, 3.26, 6.953], [-3.073, 7.619, 6.953], [-1.534, 5.392, 8.403], [1.526, 5.425, 8.443], [0.016, 4.317, 8.447], [-4.61, 5.458, 8.468], [0.004, 0.016, 8.502], [-3.098, 4.34, 8.517], [-1.582, 6.367, 9.93], [0.011, 3.216, 9.957], [-1.43, 2.047, 10.025], [-4.695, 6.404, 10.096], [-3.1, 3.437, 10.715], [-3.059, 7.911, 10.732], [-0.13, 4.068, 11.62], [-1.835, 5.599, 12.062], [-1.512, 1.244, 12.217], [-4.539, 5.3, 12.203], [0.707, 3.044, 13.535], [-2.187, 3.488, 13.612], [3.044, 3.959, 13.592], [-0.407, 5.36, 14.306], [-3.111, 5.96, 14.577], [-4.242, 3.573, 14.998], [-0.948, 1.553, 14.997], [1.202, 1.522, 16.448], [-0.234, 5.978, 16.635], [-1.771, 3.887, 16.18], [2.589, 3.63, 16.304], [-4.176, 3.761, 17.797], [0.41, 3.747, 17.841], [-2.612, 5.917, 17.811], [-1.07, 1.557, 17.782], [2.763, 3.741, 19.24], [-1.896, 3.763, 19.275], [-0.351, 5.942, 19.276], [1.258, 1.569, 19.25]]}, "structure_relaxed_in_r2scan": {"lattice_angstrom": [[3.079, 4.354, 0.0], [-6.157, 4.354, 0.0], [-0.902, 2.353, 36.927]], "species": ["Pt", "Pt", "Pt", "Pt", "V", "V", "Pt", "Pt", "Pt", "Si", "Pt", "Pt", "Pt", "Si", "Si", "C", "Si", "Si", "Si", "C", "Si", "C", "C", "Si", "C", "C", "C", "Si", "Si", "C", "Si", "C", "Si", "C", "Si", "Si", "C", "Si", "C", "Si", "C", "Si", "C", "Si", "C", "Si", "C", "Si", "C", "Si", "C", "Si", "C", "Si", "C", "Si", "C", "Si", "C", "Si", "C", "Si", "C", "Si", "C", "Si", "C", "Si", "C", "Si", "C", "Si", "C", "Si", "C", "Si", "C", "Si", "C", "Si", "C", "Si", "C", "Si", "Si", "C", "Si", "C", "C", "C", "C", "Si", "C", "Si", "Si", "Si", "C", "Si", "Si", "Pt", "Pt", "Si", "Pt", "Pt", "Pt", "Pt", "V", "V", "Pt", "Pt", "Pt", "Pt", "V", "V", "Pt", "Pt", "Pt", "Pt", "Pt", "Pt", "V", "V", "Pt", "Pt"], "cartesian_positions_angstrom": [[-4.825, 5.733, -16.312], [-3.269, 7.899, -16.32], [-0.217, 5.755, -16.222], [-1.738, 3.582, -16.178], [-3.943, 3.6, -14.987], [0.512, 3.522, -14.977], [-1.049, 1.286, -14.737], [-2.461, 5.933, -14.641], [-4.865, 5.591, -13.627], [-3.234, 7.998, -13.436], [-0.162, 5.856, -13.282], [-2.908, 4.115, -12.362], [-0.022, 3.339, -12.274], [-1.777, 6.144, -11.645], [-1.775, 2.102, -11.594], [-3.051, 7.525, -11.556], [-4.49, 6.336, -11.486], [-0.02, 4.324, -10.048], [-3.084, 8.672, -10.055], [1.515, 5.426, -10.038], [-3.055, 4.39, -9.992], [-4.645, 5.398, -9.92], [-1.507, 5.461, -9.92], [-1.54, 2.165, -8.482], [-0.008, 3.255, -8.48], [-3.066, 3.265, -8.472], [-3.097, 7.617, -8.477], [-1.532, 6.556, -8.446], [1.523, 2.174, -8.437], [-1.543, 1.084, -6.936], [-0.008, 4.355, -6.941], [-1.539, 5.454, -6.916], [-0.006, -0.002, -6.934], [-4.621, 5.437, -6.911], [-3.073, 4.364, -6.929], [-1.539, 6.534, -5.383], [-3.076, 3.266, -5.39], [-4.62, 6.531, -5.383], [-3.081, 7.619, -5.388], [-1.54, 2.175, -5.394], [-0.002, 3.266, -5.392], [-3.079, 4.354, -3.848], [-1.539, 5.442, -3.848], [-6.157, 4.354, -3.848], [-4.618, 5.442, -3.848], [0.0, 4.354, -3.848], [-1.539, 1.088, -3.848], [-1.539, 6.531, -2.309], [-3.079, 3.265, -2.309], [-4.618, 6.531, -2.309], [-3.079, 7.619, -2.309], [-1.539, 2.177, -2.309], [0.0, 3.265, -2.309], [-3.079, 4.354, -0.77], [-1.539, 5.442, -0.77], [-6.157, 4.354, -0.77], [-4.618, 5.442, -0.77], [0.0, 4.354, -0.77], [-1.539, 1.088, -0.77], [-1.539, 6.531, 0.77], [-3.079, 3.265, 0.77], [-4.618, 6.531, 0.77], [-3.079, 7.619, 0.77], [-1.539, 2.177, 0.77], [0.0, 3.265, 0.77], [-3.079, 4.354, 2.309], [-1.539, 5.442, 2.309], [-6.157, 4.354, 2.309], [-4.618, 5.442, 2.309], [0.0, 4.354, 2.309], [-1.539, 1.088, 2.309], [-1.539, 6.531, 3.848], [-3.079, 3.265, 3.848], [-4.618, 6.531, 3.848], [-3.079, 7.619, 3.848], [-1.539, 2.177, 3.848], [0.0, 3.265, 3.848], [-3.079, 4.356, 5.398], [-1.538, 5.442, 5.382], [-6.156, 4.356, 5.399], [-4.616, 5.443, 5.391], [0.001, 4.353, 5.384], [-1.541, 1.088, 5.387], [-1.536, 6.534, 6.912], [-1.544, 2.18, 6.924], [0.0, 3.258, 6.914], [1.545, 2.181, 6.932], [-3.081, 3.266, 6.948], [-3.071, 7.617, 6.945], [-1.53, 5.411, 8.42], [1.532, 5.429, 8.441], [0.018, 4.327, 8.449], [-4.612, 5.452, 8.464], [0.004, 0.004, 8.502], [-3.091, 4.346, 8.517], [-1.561, 6.396, 9.951], [0.014, 3.229, 9.957], [-1.419, 2.046, 10.025], [-4.695, 6.411, 10.09], [-3.062, 3.45, 10.729], [-3.07, 7.904, 10.75], [-0.124, 4.118, 11.617], [-1.865, 5.606, 12.071], [-1.45, 1.243, 12.232], [-4.557, 5.306, 12.21], [0.709, 3.08, 13.527], [-2.236, 3.464, 13.585], [3.069, 3.901, 13.557], [-0.376, 5.377, 14.277], [-3.064, 5.918, 14.602], [-4.264, 3.575, 15.02], [-0.927, 1.572, 14.965], [1.183, 1.505, 16.433], [-0.238, 5.952, 16.59], [-1.796, 3.866, 16.152], [2.527, 3.614, 16.255], [-4.182, 3.747, 17.785], [0.376, 3.746, 17.829], [-2.607, 5.909, 17.78], [-1.086, 1.535, 17.768], [2.747, 3.739, 19.212], [-1.905, 3.754, 19.246], [-0.344, 5.946, 19.252], [1.246, 1.563, 19.2]]}}, {"contact_face": "(101)", "contact_strains_percent": [6.2, -0.3], "area_angstrom2": 53.6, "formula": "C47Pt42Si53V12", "electron_barrier_eV": 0.75, "hole_barrier_eV": 1.47, "interface_energy_J_per_m2": 1.01, "rough_electron_barriers_at_the_semiconductors_upper_and_lower_faces_from_the_field_in_its_middle_eV": [1.1, 0.4], "k_mesh": [4, 4, 1], "largest_force_eV_per_angstrom": 0.057, "relaxation_settled": true, "thickest_mixed_layer_angstrom": 0.6, "contact_atoms": 54, "contact_atoms_over_3.6_angstrom_from_the_semiconductors": 34, "structure_from_the_learned_potential": {"lattice_angstrom": [[6.157, 4.354, 0.0], [-6.157, 4.354, 0.0], [3.148, 0.936, 35.508]], "species": ["Pt", "Pt", "Pt", "V", "V", "V", "Pt", "Pt", "Pt", "Pt", "Pt", "Pt", "Si", "Si", "Si", "Si", "Si", "C", "Si", "C", "Si", "C", "Si", "C", "Si", "Si", "C", "C", "C", "C", "Si", "Si", "Si", "C", "Si", "C", "Si", "C", "Si", "C", "Si", "C", "Si", "C", "Si", "C", "Si", "C", "Si", "C", "Si", "C", "Si", "C", "Si", "C", "Si", "C", "Si", "C", "Si", "C", "Si", "C", "Si", "C", "Si", "C", "Si", "C", "Si", "C", "Si", "C", "Si", "C", "Si", "C", "Si", "C", "Si", "C", "Si", "C", "Si", "C", "Si", "C", "Si", "C", "Si", "C", "Si", "C", "Si", "C", "Si", "C", "C", "Si", "Si", "C", "Si", "C", "C", "C", "Si", "C", "Si", "Si", "Si", "Pt", "Si", "Pt", "Pt", "Pt", "Pt", "Pt", "Pt", "Pt", "Pt", "V", "V", "V", "Pt", "Pt", "Pt", "Pt", "Pt", "Pt", "Pt", "Pt", "Pt", "V", "V", "V", "Pt", "Pt", "Pt", "Pt", "Pt", "Pt", "Pt", "Pt", "Pt", "V", "V", "V", "Pt", "Pt", "Pt", "Pt", "Pt", "Pt"], "cartesian_positions_angstrom": [[-0.107, 4.525, -13.693], [-4.286, 4.556, -13.409], [3.89, 4.619, -13.392], [1.92, 6.422, -12.964], [-0.185, 1.996, -12.865], [-2.426, 6.367, -12.828], [1.767, 3.551, -11.964], [-1.955, 3.824, -11.83], [-0.952, 6.219, -10.776], [1.417, 1.126, -10.746], [-1.667, 1.276, -10.704], [1.725, 5.748, -10.487], [-0.039, 3.935, -10.345], [3.407, 3.575, -10.312], [-3.481, 3.616, -10.154], [-0.117, 8.296, -10.059], [1.523, 2.122, -8.555], [-0.01, 3.259, -8.544], [-1.563, 2.182, -8.494], [3.088, 3.176, -8.491], [-1.49, 6.53, -8.416], [-3.079, 3.286, -8.366], [1.529, 6.577, -8.324], [-0.006, 7.649, -8.307], [3.084, 4.331, -6.976], [0.005, 4.324, -6.97], [-1.556, 1.094, -6.948], [1.533, 1.111, -6.942], [-1.52, 5.412, -6.93], [1.539, 5.398, -6.902], [-3.084, 4.388, -6.907], [-0.005, 0.05, -6.864], [1.539, 6.526, -5.371], [-0.006, 3.26, -5.409], [-1.529, 6.532, -5.384], [-3.088, 3.272, -5.387], [-1.554, 2.18, -5.392], [3.089, 3.266, -5.41], [1.542, 2.188, -5.393], [0.004, 7.621, -5.371], [-3.079, 4.354, -3.848], [1.539, 5.442, -3.848], [0.0, 0.0, -3.848], [-1.539, 5.442, -3.848], [0.0, 4.354, -3.848], [-1.539, 1.088, -3.848], [3.079, 4.354, -3.848], [1.539, 1.088, -3.848], [-1.539, 6.531, -2.309], [-3.079, 3.265, -2.309], [1.539, 2.177, -2.309], [0.0, 7.619, -2.309], [1.539, 6.531, -2.309], [0.0, 3.265, -2.309], [-1.539, 2.177, -2.309], [3.079, 3.265, -2.309], [-6.157, 4.354, -0.77], [-1.539, 5.442, -0.77], [3.079, 4.354, -0.77], [1.539, 1.088, -0.77], [-3.079, 4.354, -0.77], [1.539, 5.442, -0.77], [0.0, 4.354, -0.77], [-1.539, 1.088, -0.77], [1.539, 2.177, 0.77], [0.0, 7.619, 0.77], [-1.539, 2.177, 0.77], [3.079, 3.265, 0.77], [-1.539, 6.531, 0.77], [-3.079, 3.265, 0.77], [1.539, 6.531, 0.77], [0.0, 3.265, 0.77], [3.079, 4.354, 2.309], [1.539, 1.088, 2.309], [0.0, 4.354, 2.309], [-1.539, 1.088, 2.309], [-6.157, 4.354, 2.309], [-1.539, 5.442, 2.309], [-3.079, 4.354, 2.309], [1.539, 5.442, 2.309], [-1.539, 2.177, 3.848], [3.079, 3.265, 3.848], [1.539, 6.531, 3.848], [0.0, 3.265, 3.848], [1.539, 2.177, 3.848], [0.0, 7.619, 3.848], [-1.539, 6.531, 3.848], [-3.079, 3.265, 3.848], [0.0, 4.368, 5.378], [-1.548, 1.076, 5.364], [-3.083, 4.36, 5.397], [1.55, 5.442, 5.417], [3.078, 4.34, 5.419], [-4.617, 5.45, 5.388], [0.007, 0.0, 5.386], [-1.542, 5.442, 5.375], [-1.556, 2.181, 6.876], [-0.013, 3.249, 6.866], [0.006, 7.596, 6.895], [-1.523, 6.499, 6.944], [1.524, 2.174, 6.956], [-3.071, 3.299, 6.956], [1.556, 6.547, 6.985], [3.085, 3.236, 6.978], [-1.47, 1.047, 8.348], [1.477, 1.098, 8.469], [-0.125, 4.211, 8.456], [-1.551, 5.429, 8.479], [0.008, 8.636, 8.471], [-3.113, 4.452, 8.55], [3.261, 4.23, 8.593], [1.484, 5.613, 9.169], [-1.216, 2.184, 9.758], [-1.012, 6.882, 9.943], [1.035, 2.659, 10.075], [-3.179, 3.117, 10.465], [-5.5, 4.359, 10.996], [3.123, 4.18, 11.068], [-3.125, 5.844, 11.726], [0.946, 6.067, 11.854], [-1.169, 1.759, 12.018], [-1.055, 7.692, 12.548], [1.055, 3.516, 12.658], [-3.228, 3.534, 12.929], [2.926, 5.308, 13.6], [0.949, 0.968, 13.591], [-1.1, 5.172, 13.436], [0.907, 7.0, 14.398], [-1.159, 2.656, 14.508], [2.994, 2.644, 14.251], [0.899, 4.371, 15.204], [5.026, 4.319, 15.139], [-3.16, 4.457, 15.272], [0.938, 1.849, 16.077], [-1.118, 6.172, 16.033], [2.987, 6.204, 16.109], [2.974, 3.624, 16.867], [0.941, 8.014, 16.948], [-1.13, 3.68, 17.011], [0.936, 5.381, 17.753], [-1.12, 1.011, 17.695], [-3.188, 5.372, 17.804], [0.968, 2.761, 18.577], [-1.153, 7.073, 18.518], [-3.182, 2.765, 18.643], [-5.22, 4.577, 19.431], [-1.142, 4.58, 19.468], [2.982, 4.553, 19.353], [-3.197, 6.274, 20.345], [0.904, 6.405, 20.298], [-1.086, 2.021, 20.23], [0.916, 3.779, 21.136], [5.019, 3.74, 21.006], [-3.266, 3.774, 21.507]]}, "structure_relaxed_in_r2scan": {"lattice_angstrom": [[6.157, 4.354, 0.0], [-6.157, 4.354, 0.0], [3.166, 0.961, 35.454]], "species": ["Pt", "Pt", "Pt", "V", "V", "V", "Pt", "Pt", "Pt", "Pt", "Pt", "Pt", "Si", "Si", "Si", "Si", "Si", "C", "Si", "C", "Si", "C", "Si", "C", "Si", "Si", "C", "C", "C", "C", "Si", "Si", "Si", "C", "Si", "C", "Si", "C", "Si", "C", "Si", "C", "Si", "C", "Si", "C", "Si", "C", "Si", "C", "Si", "C", "Si", "C", "Si", "C", "Si", "C", "Si", "C", "Si", "C", "Si", "C", "Si", "C", "Si", "C", "Si", "C", "Si", "C", "Si", "C", "Si", "C", "Si", "C", "Si", "C", "Si", "C", "Si", "C", "Si", "C", "Si", "C", "Si", "C", "Si", "C", "Si", "C", "Si", "C", "Si", "C", "C", "Si", "Si", "C", "Si", "C", "C", "C", "Si", "C", "Si", "Si", "Si", "Pt", "Si", "Pt", "Pt", "Pt", "Pt", "Pt", "Pt", "Pt", "Pt", "V", "V", "V", "Pt", "Pt", "Pt", "Pt", "Pt", "Pt", "Pt", "Pt", "Pt", "V", "V", "V", "Pt", "Pt", "Pt", "Pt", "Pt", "Pt", "Pt", "Pt", "Pt", "V", "V", "V", "Pt", "Pt", "Pt", "Pt", "Pt", "Pt"], "cartesian_positions_angstrom": [[-0.13, 4.54, -13.654], [-4.282, 4.607, -13.41], [3.865, 4.602, -13.404], [1.887, 6.514, -12.937], [-0.204, 1.998, -12.834], [-2.418, 6.437, -12.787], [1.734, 3.569, -11.952], [-1.973, 3.82, -11.821], [-0.96, 6.229, -10.78], [1.487, 1.12, -10.734], [-1.68, 1.266, -10.721], [1.724, 5.734, -10.47], [-0.075, 3.927, -10.333], [3.386, 3.582, -10.298], [-3.462, 3.594, -10.129], [-0.109, 8.332, -10.063], [1.534, 2.11, -8.544], [-0.011, 3.228, -8.542], [-1.563, 2.158, -8.491], [3.09, 3.17, -8.477], [-1.488, 6.538, -8.412], [-3.072, 3.27, -8.347], [1.518, 6.6, -8.328], [-0.011, 7.664, -8.312], [3.084, 4.329, -6.967], [0.002, 4.314, -6.972], [-1.555, 1.089, -6.935], [1.537, 1.104, -6.932], [-1.515, 5.415, -6.93], [1.535, 5.396, -6.922], [-3.077, 4.385, -6.9], [-0.006, 0.049, -6.859], [1.54, 6.528, -5.377], [-0.004, 3.258, -5.405], [-1.528, 6.534, -5.385], [-3.086, 3.271, -5.38], [-1.552, 2.182, -5.391], [3.086, 3.263, -5.403], [1.542, 2.186, -5.393], [0.005, 7.62, -5.366], [-3.079, 4.354, -3.848], [1.539, 5.442, -3.848], [0.0, 0.0, -3.848], [-1.539, 5.442, -3.848], [0.0, 4.354, -3.848], [-1.539, 1.088, -3.848], [3.079, 4.354, -3.848], [1.539, 1.088, -3.848], [-1.539, 6.531, -2.309], [-3.079, 3.265, -2.309], [1.539, 2.177, -2.309], [0.0, 7.619, -2.309], [1.539, 6.531, -2.309], [0.0, 3.265, -2.309], [-1.539, 2.177, -2.309], [3.079, 3.265, -2.309], [-6.157, 4.354, -0.77], [-1.539, 5.442, -0.77], [3.079, 4.354, -0.77], [1.539, 1.088, -0.77], [-3.079, 4.354, -0.77], [1.539, 5.442, -0.77], [0.0, 4.354, -0.77], [-1.539, 1.088, -0.77], [1.539, 2.177, 0.77], [0.0, 7.619, 0.77], [-1.539, 2.177, 0.77], [3.079, 3.265, 0.77], [-1.539, 6.531, 0.77], [-3.079, 3.265, 0.77], [1.539, 6.531, 0.77], [0.0, 3.265, 0.77], [3.079, 4.354, 2.309], [1.539, 1.088, 2.309], [0.0, 4.354, 2.309], [-1.539, 1.088, 2.309], [-6.157, 4.354, 2.309], [-1.539, 5.442, 2.309], [-3.079, 4.354, 2.309], [1.539, 5.442, 2.309], [-1.539, 2.177, 3.848], [3.079, 3.265, 3.848], [1.539, 6.531, 3.848], [0.0, 3.265, 3.848], [1.539, 2.177, 3.848], [0.0, 7.619, 3.848], [-1.539, 6.531, 3.848], [-3.079, 3.265, 3.848], [-0.001, 4.365, 5.376], [-1.546, 1.074, 5.362], [-3.08, 4.358, 5.396], [1.548, 5.439, 5.417], [3.075, 4.34, 5.416], [-4.616, 5.444, 5.386], [0.007, -0.0, 5.384], [-1.542, 5.441, 5.372], [-1.555, 2.171, 6.871], [-0.012, 3.245, 6.866], [0.004, 7.591, 6.896], [-1.523, 6.5, 6.935], [1.522, 2.168, 6.948], [-3.07, 3.29, 6.958], [1.552, 6.54, 6.981], [3.081, 3.235, 6.979], [-1.486, 1.036, 8.349], [1.474, 1.083, 8.46], [-0.114, 4.194, 8.454], [-1.531, 5.422, 8.459], [-0.004, 8.626, 8.467], [-3.1, 4.453, 8.535], [3.232, 4.228, 8.589], [1.465, 5.618, 9.19], [-1.245, 2.158, 9.77], [-1.053, 6.871, 9.958], [1.018, 2.622, 10.08], [-3.202, 3.119, 10.458], [-5.536, 4.373, 10.972], [3.104, 4.199, 11.073], [-3.164, 5.892, 11.745], [0.946, 6.134, 11.857], [-1.165, 1.805, 12.024], [-1.063, 7.749, 12.571], [1.08, 3.538, 12.658], [-3.193, 3.572, 12.918], [2.928, 5.318, 13.597], [0.917, 0.994, 13.59], [-1.093, 5.197, 13.418], [0.916, 7.019, 14.406], [-1.182, 2.682, 14.512], [3.01, 2.642, 14.267], [0.906, 4.375, 15.173], [5.028, 4.348, 15.143], [-3.174, 4.456, 15.244], [0.958, 1.87, 16.064], [-1.132, 6.194, 16.006], [2.992, 6.219, 16.108], [2.977, 3.664, 16.854], [0.938, 8.055, 16.955], [-1.124, 3.719, 17.023], [0.929, 5.405, 17.731], [-1.113, 1.047, 17.693], [-3.182, 5.398, 17.769], [0.976, 2.775, 18.534], [-1.15, 7.104, 18.473], [-3.182, 2.784, 18.613], [-5.198, 4.605, 19.422], [-1.17, 4.622, 19.441], [2.971, 4.596, 19.323], [-3.196, 6.331, 20.323], [0.915, 6.458, 20.295], [-1.084, 2.103, 20.244], [0.95, 3.808, 21.11], [5.007, 3.793, 20.966], [-3.244, 3.819, 21.456]]}}], "notes_on_the_results": {"notes": ["the search could add or remove atoms at the chemical potentials given, as if from a reservoir, and the interface energy includes what that gained; had the two crystals been their only source, with pure elements left over, the same cells would give 1.55 J/m², or less if those elements reacted in turn"]}, "run_times": ["structure search with the learned potential PET-MAD, 4 runs (124 to 194 atoms): 521 to 1,143 s each on 16 vCPUs (AMD EPYC, Intel Xeon).", "r²SCAN relaxation in our DFT code, 2 runs (124 to 154 atoms): 120 to 174 s each on 16 vCPUs (AMD EPYC).", "r²SCAN single point in our DFT code (124 atoms): 501 s on 16 vCPUs (AMD EPYC).", "r²SCAN single point in our DFT code (154 atoms): 290 s on 16 vCPUs (Intel Xeon)."]}